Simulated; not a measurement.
{"material": "RuGa on Ge(110)", "family": "metallic compounds on silicon and germanium", "design": {"semiconductor": "Ge", "face": "(110)", "contact": "RuGa"}, "name": "RuGa on Ge(110)", "semiconductor": "Ge", "semiconductor_face": "(110)", "contact": "RuGa", "contact_structure": "relaxed from COD 1523920", "contact_space_group": "Pm-3m", "spin": "none, so any magnetic order is left out", "terminating_element": null, "segregated_element": null, "method": "Periodic cells of alternating semiconductor and contact, each with two interfaces and its own orientation of the contact, which takes the strain. The learned potential PET-MAD chose each cell's endings and arrangement. Our DFT code then relaxed all but the semiconductor's middle in r²SCAN (PAW, 480 eV). A barrier joins r²SCAN's Fermi level to the bulk's HSE06 band edges through the electrostatic potential in that middle, with spin–orbit coupling in the valence edge. It and the interface energy are means of the cell's two interfaces. The interface energy is against the bulk semiconductor and the strained contact, whose strain energy is the learned potential's, at the chemical potentials given, which are in the middle of any range that is left free, and against the pure element for any added atoms. That with no reservoir has each cell at the potentials that favour it least, of those that the two crystals allow. A relaxation has settled once its forces are under 0.12 eV/Å and the next step promises under 0.03 eV, or once they are under 0.35 eV/Å and two steps have gained under 0.03 eV.", "check_against_measurements": {"summary": "This method failed its comparison with measurements on such contacts. Against published barriers of 12 compound contacts on Si and Ge, half of them sputtered nitrides and most with one reading, it was 0.30 eV off (root mean square). The difference between two contacts was 0.36 eV off, which is worse than the 0.26 eV of predicting none, and had the right sign in only 7 of 18 pairs that differ by 0.2 eV or more. Three of the nitrides, including the worst miss, had an amorphous layer at the interface, which the calculation lacks, but it fails without them too. SiGe and interface energies are unchecked. So these values are this method's, and aren't known to be a real contact's.", "properties": {}}, "known_limit": "In the comparison with measurements, six of the seven contacts on Ge whose electron barriers were calculated under 0.35 eV measure 0.49 to 0.60 eV. So a low calculated electron barrier on Ge, or a high one for holes, is probably not a real contact's.", "notes": ["with one cell, the barrier is that of the arrangement found, and another search could give a different one", "every interface is clean and at 0 K; the search lets the outer 3 to 4 Å of each crystal mix, which for a reactive metal can take up most or all of the contact, as that may be only 11 Å thick", "the search is short and can miss the lowest arrangement, and the barriers have no image lowering or band bending", "the k-mesh is shifted to leave out the zone's centre, so states at a band's very edge aren't sampled; a negative barrier means that the Fermi level lies in the band, and its size is rough", "VASP supplied the band edges' small steps from the k-mesh to the true extrema, and the spin–orbit shift"], "electron_barrier_eV": 0.58, "hole_barrier_eV": 0.07, "hse06_band_gap_eV": 0.65, "interface_energy_J_per_m2": 0.66, "interface_energy_with_no_reservoir_J_per_m2": 0.77, "values_are": "means over the cells", "cells_without_a_result": 0, "barrier_standard_error_eV": 0.14, "barrier_standard_error_is": "from the 0.14 eV by which such a contact's cells usually scatter", "chemical_potentials_against_the_elements_eV": {"Ge": 0.0, "Ru": -0.32, "Ga": -0.32}, "cells": [{"contact_face": "(100)", "contact_strains_percent": [0.4, -5.3], "area_angstrom2": 68.3, "formula": "Ga34Ge80Ru37", "electron_barrier_eV": 0.58, "hole_barrier_eV": 0.07, "interface_energy_J_per_m2": 0.66, "k_mesh": [6, 2, 1], "largest_force_eV_per_angstrom": 0.106, "relaxation_settled": true, "thickest_mixed_layer_angstrom": 0.0, "contact_atoms": 71, "contact_atoms_over_3.6_angstrom_from_the_semiconductors": 42, "structure_from_the_learned_potential": {"lattice_angstrom": [[0.0, 5.676, 0.0], [-12.04, 0.0, 0.0], [4.99, 0.045, 40.056]], "species": ["Ru", "Ru", "Ru", "Ru", "Ru", "Ru", "Ru", "Ru", "Ga", "Ga", "Ga", "Ga", "Ga", "Ga", "Ga", "Ga", "Ru", "Ru", "Ru", "Ru", "Ru", "Ga", "Ga", "Ge", "Ge", "Ge", "Ge", "Ge", "Ge", "Ge", "Ge", "Ge", "Ge", "Ge", "Ge", "Ge", "Ge", "Ge", "Ge", "Ge", "Ge", "Ge", "Ge", "Ge", "Ge", "Ge", "Ge", "Ge", "Ge", "Ge", "Ge", "Ge", "Ge", "Ge", "Ge", "Ge", "Ge", "Ge", "Ge", "Ge", "Ge", "Ge", "Ge", "Ge", "Ge", "Ge", "Ge", "Ge", "Ge", "Ge", "Ge", "Ge", "Ge", "Ge", "Ge", "Ge", "Ge", "Ge", "Ge", "Ge", "Ge", "Ge", "Ge", "Ge", "Ge", "Ge", "Ge", "Ge", "Ge", "Ge", "Ge", "Ge", "Ge", "Ge", "Ge", "Ge", "Ge", "Ge", "Ge", "Ge", "Ge", "Ge", "Ge", "Ru", "Ru", "Ru", "Ru", "Ru", "Ru", "Ru", "Ru", "Ga", "Ga", "Ga", "Ga", "Ga", "Ga", "Ga", "Ga", "Ru", "Ru", "Ru", "Ru", "Ru", "Ru", "Ru", "Ru", "Ga", "Ga", "Ga", "Ga", "Ga", "Ga", "Ga", "Ga", "Ru", "Ru", "Ru", "Ru", "Ru", "Ru", "Ru", "Ru", "Ga", "Ga", "Ga", "Ga", "Ga", "Ga", "Ga", "Ga"], "cartesian_positions_angstrom": [[-1.501, 3.509, -16.963], [-7.528, 3.495, -16.963], [-4.537, 0.661, -16.943], [-4.49, 3.491, -16.931], [-10.548, 3.513, -16.924], [-1.505, 0.666, -16.914], [-10.511, 0.673, -16.924], [-7.527, 0.67, -16.929], [-6.02, 4.882, -15.495], [-12.038, 2.103, -15.444], [-8.996, 4.95, -15.448], [-3.038, 4.919, -15.438], [-6.025, 2.046, -15.447], [-3.033, 2.069, -15.431], [-9.037, 2.082, -15.441], [-12.016, 4.97, -15.423], [-7.522, 3.418, -13.825], [-1.476, 3.557, -13.811], [-1.624, 0.671, -13.811], [-10.44, 3.666, -13.768], [-4.517, 3.391, -13.745], [-6.032, 5.196, -12.844], [-11.861, 1.956, -12.724], [-9.085, 1.965, -12.469], [-3.181, 4.979, -12.455], [-8.84, 5.055, -12.449], [-0.0, 4.93, -12.381], [-6.033, 2.018, -12.395], [-2.83, 2.191, -12.295], [-12.028, 0.184, -10.094], [-6.043, 1.242, -10.065], [-3.917, 5.581, -10.056], [-9.912, 1.546, -10.051], [-8.126, 5.525, -10.023], [-2.096, 1.547, -9.98], [-12.03, 4.348, -8.087], [-6.018, 2.759, -8.076], [-4.031, 4.219, -8.02], [-10.055, 2.878, -8.007], [-8.016, 4.193, -7.992], [-1.988, 2.909, -7.98], [-2.007, 1.419, -6.02], [-10.033, 1.419, -6.02], [-6.02, 1.419, -6.02], [0.0, 0.0, -6.02], [-8.027, 0.0, -6.02], [-4.013, 0.0, -6.02], [0.0, 4.257, -4.013], [-8.027, 4.257, -4.013], [-4.013, 4.257, -4.013], [-10.033, 2.838, -4.013], [-6.02, 2.838, -4.013], [-2.007, 2.838, -4.013], [-10.033, 1.419, -2.007], [-6.02, 1.419, -2.007], [-2.007, 1.419, -2.007], [-8.027, 0.0, -2.007], [-4.013, 0.0, -2.007], [0.0, 0.0, -2.007], [-8.027, 4.257, 0.0], [-4.013, 4.257, 0.0], [0.0, 4.257, 0.0], [-6.02, 2.838, 0.0], [-2.007, 2.838, 0.0], [-10.033, 2.838, 0.0], [-6.02, 1.419, 2.007], [-2.007, 1.419, 2.007], [-10.033, 1.419, 2.007], [-4.013, 0.0, 2.007], [0.0, 0.0, 2.007], [-8.027, 0.0, 2.007], [-4.013, 4.257, 4.013], [0.0, 4.257, 4.013], [-8.027, 4.257, 4.013], [-2.007, 2.838, 4.013], [-10.033, 2.838, 4.013], [-6.02, 2.838, 4.013], [-2.007, 1.419, 6.02], [-10.033, 1.419, 6.02], [-6.02, 1.419, 6.02], [0.0, 0.0, 6.02], [-8.027, 0.0, 6.02], [-4.013, 0.0, 6.02], [-12.027, 4.202, 7.999], [-8.045, 4.204, 7.999], [-6.006, 2.891, 7.998], [-2.027, 2.888, 7.999], [-4.015, 4.339, 8.084], [-10.036, 2.754, 8.083], [-1.909, 1.536, 10.025], [-7.93, 5.556, 10.026], [-0.098, 5.545, 10.032], [-6.119, 1.546, 10.028], [-4.016, 0.175, 10.081], [-10.037, 1.243, 10.081], [-7.108, 4.962, 12.394], [-1.089, 2.128, 12.397], [-6.976, 2.131, 12.397], [-0.956, 4.959, 12.399], [-4.032, 4.986, 12.41], [-10.055, 2.105, 12.411], [-10.057, 4.953, 12.469], [-4.034, 2.135, 12.472], [-8.534, 3.509, 13.811], [-2.514, 3.58, 13.814], [-11.57, 3.506, 13.815], [-5.549, 3.582, 13.815], [-2.513, 0.704, 13.866], [-5.552, 0.705, 13.864], [-8.535, 0.708, 13.861], [-11.571, 0.707, 13.866], [-4.034, 2.136, 15.45], [-10.054, 4.957, 15.448], [-7.04, 2.13, 15.472], [-7.048, 4.963, 15.473], [-1.02, 4.962, 15.476], [-1.028, 2.13, 15.476], [-10.054, 2.121, 15.478], [-4.034, 4.972, 15.48], [-8.554, 3.548, 16.965], [-11.557, 3.548, 16.97], [-5.539, 3.548, 16.968], [-2.535, 3.548, 16.968], [-5.54, 0.715, 16.982], [-2.534, 0.715, 16.984], [-8.553, 0.706, 16.979], [-11.559, 0.705, 16.983], [-7.046, 4.966, 18.511], [-4.038, 4.966, 18.516], [-1.029, 4.963, 18.515], [-10.053, 4.964, 18.516], [-7.05, 2.13, 18.512], [-4.039, 2.132, 18.518], [-1.023, 2.131, 18.514], [-10.053, 2.128, 18.516], [-5.549, 3.55, 20.049], [-2.535, 3.548, 20.045], [-11.558, 3.547, 20.048], [-8.55, 3.549, 20.043], [-5.544, 0.711, 20.046], [-2.533, 0.712, 20.048], [-11.562, 0.709, 20.043], [-8.549, 0.71, 20.05], [-7.048, 4.974, 21.58], [-4.04, 4.962, 21.573], [-1.028, 4.958, 21.571], [-10.055, 4.97, 21.574], [-7.048, 2.128, 21.581], [-4.047, 2.137, 21.57], [-1.024, 2.135, 21.566], [-10.048, 2.124, 21.574]]}, "structure_relaxed_in_r2scan": {"lattice_angstrom": [[0.0, 5.676, 0.0], [-12.04, 0.0, 0.0], [5.016, 0.021, 40.179]], "species": ["Ru", "Ru", "Ru", "Ru", "Ru", "Ru", "Ru", "Ru", "Ga", "Ga", "Ga", "Ga", "Ga", "Ga", "Ga", "Ga", "Ru", "Ru", "Ru", "Ru", "Ru", "Ga", "Ga", "Ge", "Ge", "Ge", "Ge", "Ge", "Ge", "Ge", "Ge", "Ge", "Ge", "Ge", "Ge", "Ge", "Ge", "Ge", "Ge", "Ge", "Ge", "Ge", "Ge", "Ge", "Ge", "Ge", "Ge", "Ge", "Ge", "Ge", "Ge", "Ge", "Ge", "Ge", "Ge", "Ge", "Ge", "Ge", "Ge", "Ge", "Ge", "Ge", "Ge", "Ge", "Ge", "Ge", "Ge", "Ge", "Ge", "Ge", "Ge", "Ge", "Ge", "Ge", "Ge", "Ge", "Ge", "Ge", "Ge", "Ge", "Ge", "Ge", "Ge", "Ge", "Ge", "Ge", "Ge", "Ge", "Ge", "Ge", "Ge", "Ge", "Ge", "Ge", "Ge", "Ge", "Ge", "Ge", "Ge", "Ge", "Ge", "Ge", "Ge", "Ru", "Ru", "Ru", "Ru", "Ru", "Ru", "Ru", "Ru", "Ga", "Ga", "Ga", "Ga", "Ga", "Ga", "Ga", "Ga", "Ru", "Ru", "Ru", "Ru", "Ru", "Ru", "Ru", "Ru", "Ga", "Ga", "Ga", "Ga", "Ga", "Ga", "Ga", "Ga", "Ru", "Ru", "Ru", "Ru", "Ru", "Ru", "Ru", "Ru", "Ga", "Ga", "Ga", "Ga", "Ga", "Ga", "Ga", "Ga"], "cartesian_positions_angstrom": [[-1.5, 3.536, -17.156], [-7.551, 3.524, -17.142], [-4.574, 0.675, -16.863], [-4.5, 3.516, -17.04], [-10.562, 3.536, -17.081], [-1.521, 0.665, -16.83], [-10.53, 0.685, -16.806], [-7.55, 0.713, -16.824], [-6.063, 4.816, -15.532], [-12.074, 2.209, -15.518], [-8.985, 4.912, -15.457], [-3.058, 4.864, -15.458], [-6.031, 2.102, -15.445], [-3.003, 2.166, -15.52], [-9.073, 2.166, -15.441], [-12.042, 4.969, -15.408], [-7.493, 3.385, -13.821], [-1.417, 3.588, -13.804], [-1.854, 0.703, -13.82], [-10.428, 3.719, -13.789], [-4.436, 3.291, -13.735], [-6.007, 5.171, -12.932], [-11.828, 1.872, -12.908], [-9.112, 1.969, -12.45], [-3.233, 4.958, -12.397], [-8.811, 5.067, -12.437], [0.005, 5.01, -12.408], [-6.021, 1.965, -12.405], [-2.732, 2.265, -12.179], [-12.015, 0.172, -10.078], [-6.049, 1.245, -10.062], [-3.927, 5.578, -10.014], [-9.892, 1.533, -10.043], [-8.129, 5.513, -10.018], [-2.092, 1.505, -9.915], [-12.023, 4.339, -8.073], [-6.024, 2.748, -8.067], [-4.038, 4.2, -8.003], [-10.045, 2.874, -8.009], [-8.009, 4.191, -7.986], [-1.984, 2.914, -7.964], [-2.007, 1.419, -6.02], [-10.033, 1.419, -6.02], [-6.02, 1.419, -6.02], [0.0, 0.0, -6.02], [-8.027, 0.0, -6.02], [-4.013, 0.0, -6.02], [0.0, 4.257, -4.013], [-8.027, 4.257, -4.013], [-4.013, 4.257, -4.013], [-10.033, 2.838, -4.013], [-6.02, 2.838, -4.013], [-2.007, 2.838, -4.013], [-10.033, 1.419, -2.007], [-6.02, 1.419, -2.007], [-2.007, 1.419, -2.007], [-8.027, 0.0, -2.007], [-4.013, 0.0, -2.007], [0.0, 0.0, -2.007], [-8.027, 4.257, 0.0], [-4.013, 4.257, 0.0], [0.0, 4.257, 0.0], [-6.02, 2.838, 0.0], [-2.007, 2.838, 0.0], [-10.033, 2.838, 0.0], [-6.02, 1.419, 2.007], [-2.007, 1.419, 2.007], [-10.033, 1.419, 2.007], [-4.013, 0.0, 2.007], [0.0, 0.0, 2.007], [-8.027, 0.0, 2.007], [-4.013, 4.257, 4.013], [0.0, 4.257, 4.013], [-8.027, 4.257, 4.013], [-2.007, 2.838, 4.013], [-10.033, 2.838, 4.013], [-6.02, 2.838, 4.013], [-2.007, 1.419, 6.02], [-10.033, 1.419, 6.02], [-6.02, 1.419, 6.02], [0.0, 0.0, 6.02], [-8.027, 0.0, 6.02], [-4.013, 0.0, 6.02], [-12.021, 4.191, 7.979], [-8.052, 4.194, 7.983], [-6.006, 2.905, 7.984], [-2.028, 2.902, 7.986], [-4.016, 4.34, 8.075], [-10.036, 2.759, 8.07], [-1.884, 1.542, 9.988], [-7.924, 5.549, 9.986], [-0.107, 5.548, 9.98], [-6.147, 1.542, 9.983], [-4.017, 0.219, 10.045], [-10.036, 1.221, 10.038], [-7.158, 4.972, 12.351], [-1.126, 2.111, 12.356], [-6.908, 2.12, 12.348], [-0.877, 4.964, 12.342], [-4.016, 5.055, 12.369], [-10.037, 2.041, 12.372], [-10.038, 4.908, 12.459], [-4.02, 2.172, 12.494], [-8.505, 3.437, 13.71], [-2.484, 3.66, 13.695], [-11.567, 3.44, 13.723], [-5.549, 3.654, 13.713], [-2.5, 0.744, 13.943], [-5.542, 0.737, 13.912], [-8.521, 0.677, 13.923], [-11.566, 0.678, 13.904], [-4.035, 2.103, 15.441], [-10.048, 4.988, 15.428], [-7.014, 2.087, 15.464], [-7.034, 5.006, 15.466], [-0.992, 5.004, 15.467], [-1.005, 2.088, 15.472], [-10.049, 2.061, 15.472], [-4.029, 5.029, 15.475], [-8.54, 3.54, 16.835], [-11.536, 3.546, 16.863], [-5.524, 3.552, 16.858], [-2.52, 3.551, 16.832], [-5.533, 0.709, 17.172], [-2.514, 0.709, 17.159], [-8.537, 0.709, 17.153], [-11.551, 0.709, 17.167], [-7.048, 4.864, 18.555], [-4.012, 4.872, 18.558], [-1.027, 4.863, 18.554], [-10.031, 4.865, 18.548], [-7.051, 2.228, 18.556], [-4.011, 2.23, 18.544], [-1.019, 2.228, 18.554], [-10.037, 2.221, 18.562], [-5.527, 3.551, 20.219], [-2.521, 3.547, 20.26], [-11.545, 3.545, 20.228], [-8.539, 3.541, 20.261], [-5.529, 0.719, 19.956], [-2.516, 0.718, 19.982], [-11.556, 0.696, 19.963], [-8.545, 0.7, 19.984], [-7.008, 5.067, 21.65], [-4.043, 5.064, 21.665], [-1.007, 5.05, 21.667], [-10.069, 5.056, 21.663], [-7.012, 2.026, 21.663], [-4.057, 2.038, 21.666], [-0.994, 2.047, 21.663], [-10.058, 2.029, 21.664]]}}], "notes_on_the_results": {"notes": ["the search could add or remove atoms at the chemical potentials given, as if from a reservoir, and the interface energy includes what that gained; had the two crystals been their only source, with pure elements left over, the same cells would give 0.77 J/m², or less if those elements reacted in turn"]}, "run_times": ["structure search with the learned potential PET-MAD, 3 runs (97 to 151 atoms): 463 to 820 s each on 16 vCPUs (AMD EPYC).", "r²SCAN relaxation in our DFT code (151 atoms): 1,690 s on 16 vCPUs (Intel Xeon).", "r²SCAN single point in our DFT code (151 atoms): 830 s on 16 vCPUs (AMD EPYC)."]}